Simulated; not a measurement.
{"formula": "La2MnIr4P3", "space_group": "P-4m2", "property": "plasma frequency and Fermi velocity", "method": {"name": "r²SCAN", "program": "The DFT code and BoltzTraP2 26.3.1", "known_error": "In our tests on 28 metals, its plasma frequencies missed the measured ones by 13% in the median and were mostly too high, most of all in the magnets Fe and FeSn, at 1.7 and 2.6 times the measured."}, "notes": ["BoltzTraP2 interpolated the bands from 168 irreducible k-points. The sums over the Fermi surface are at 300 K, without spin–orbit coupling. The plasma frequency is Drude's, unscreened. All electrons are taken to have one mean free path λ, which isn't calculated. Correlations that make electrons heavier are left out.", "These are the figures of the magnetic order that is given, and can change much with that order.", "The remaining notes are on the crystal's structure and ground state.", "r²SCAN can give a metal moments that are too large, or that the real one lacks, and can choose the wrong order."], "values": {"plasma_frequency_eV": 1.58, "rms_fermi_velocity_1e5_m_per_s": 1.84, "resistivity_times_mean_free_path_1e-16_ohm_m2": 40.7, "lowest_plasma_frequency_eV": 1.54, "highest_plasma_frequency_eV": 1.6, "resistivity_times_mean_free_path_along_best_axis_1e-16_ohm_m2": 40.6, "resistivity_times_mean_free_path_along_worst_axis_1e-16_ohm_m2": 40.8}, "structure": {"cell": {"a": 4.142, "c": 10.003}, "sites": [["La", "2g", 0, 0.5, 0.2482], ["Mn", "1a", 0, 0, 0], ["Ir", "1c", 0.5, 0.5, 0.5], ["Ir", "1d", 0, 0, 0.5], ["Ir", "2g", 0, 0.5, 0.8712], ["P", "1b", 0.5, 0.5, 0], ["P", "2g", 0, 0.5, 0.6354]], "relaxed_in": "r²SCAN", "starting_structure": "a calculated one from the Alexandria database"}, "ground_state": {"method": "r²SCAN", "program": "dft", "energy_above_hull_meV_per_atom": 60, "magnetic_order": "antiferromagnetic"}, "notes_on_the_results": {"notes": ["The plasma frequency is 1.60 eV in the ab plane and 1.54 along c, with a root mean square of 1.58. On their own k-mesh, these sums have 0.48 states per eV and atom at the Fermi level.", "The resistivity times λ is 40.6 × 10⁻¹⁶ Ω m² in the ab plane and 40.8 along c, with a harmonic mean of 40.7."]}, "run_times": {"this_property": ["r²SCAN single point with band energies, 5 runs (20 atoms, 288 k-points, spin-polarised): from 38 s (bands at 32 k-points) to 4.0 min (bands at 320 k-points) on 16 vCPUs (AMD EPYC), summing to 10 min.", "BoltzTraP2, band interpolation and Boltzmann transport, 3 runs (20 atoms, 16 bands): from 3 s (32 irreducible k-points) to 4 s (168 irreducible k-points) on 4 vCPUs (AMD EPYC), summing to 10 s.", "Together these used 2.8 vCPU-hours."]}}